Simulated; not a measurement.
{"material": "amorphous SiO₂/largely crystalline HfO₂ with an oxide layer of 50% Ge and 50% La", "family": "dipole layers between amorphous silica and largely crystalline hafnia", "design": {"dopant": "Ge", "codopant": "La", "share": 50}, "added_cations_1e14_per_cm2": {"Ge": 3.63, "La": 3.63}, "method": "Learned potentials made this structure. NEP89 quenched the two films, and PET-MAD relaxed them, and then, with every mass set to 25 u, melted the middle of the stack at 5000 K, held it at 3200 K for 4.5 ps, cooled it to 1400 K in 9 ps and then to 100 K, and relaxed it. r²SCAN at 500 eV (PAW, Γ point, dipole correction) then relaxed it for up to 12 steps, towards 0.12 eV/Å. Atoms tagged 0 stayed where the potentials put them, and those tagged 2 moved as one body. The undoped stacks' and crystalline oxides' values were calculated beforehand in the DFT code, with the same PAW files. A threshold shift is the vacuum step of a blank, which is the same stack with a layer of HfO₂, less this stack's.", "check_against_measurements": "This method missed its check: for six elements, differences between mean shifts were 0.32 V off, where 0.25 was allowed and predicting no change gives 0.44. That supports a large change's direction, and not its size. The other quantities are unchecked. No measured shift was compared for Ge.", "limits": "There is no silicon channel, gate metal or fixed charge, and the layer was put at the interface by hand. The potentials have no explicit long-range electrostatics. PET-MAD's energies favour large dipoles more than r²SCAN's do, so it probably exaggerates differences between layers. The slab's free faces can set its gap. The melt's height is fixed by an assumed volume for each oxide, which the added thickness mostly repeats.", "note": "This is one small glass. Its step scatters from glass to glass by 0.6 to 1.2 V, depending on the layer, so only the mean of many is a prediction. A state's shares are as the DFT code divides it among the atoms, and another division would give other shares.", "zero_of_the_shifts": "The blank only adds HfO₂ to HfO₂, which should shift nothing, yet its vacuum step lies 0.26 ± 0.05 V from that of the stack with no layer, for an unknown cause. So the zero of these shifts is unsure by about that much, and those from the blank were mostly more negative than the measured ones.", "threshold_shift_of_all_cells_V": {"mean": -0.325, "standard_error": 0.071, "cells": 128, "mean_from_the_stack_with_no_layer": -0.06}, "r2SCAN": {"vacuum_step_hafnia_less_silica_eV": -1.746, "slab_gap_eV": 3.749, "highest_filled_state_shares": {"Si": 0.01, "O": 0.96, "Hf": 0.02, "Ge": 0.0, "La": 0.01}, "lowest_empty_state_shares": {"Si": 0.0, "O": 0.44, "Hf": 0.55, "Ge": 0.0, "La": 0.01}, "threshold_shift_V": -0.396, "largest_force_left_eV_per_angstrom": 0.094, "dopants": {"Ge": {"effective_coordination_number": 4.34, "oxygen_bond_angstrom": 1.781, "share_of_its_oxygens_on_Si": 0.18, "share_of_its_oxygens_on_Hf": 0.65}, "La": {"effective_coordination_number": 5.5, "oxygen_bond_angstrom": 2.455, "share_of_its_oxygens_on_Si": 0.05, "share_of_its_oxygens_on_Hf": 0.9}}, "Si_O_Si_bridges": 44, "oxygens_on_one_Si": 8, "O_O_bonds": 0}, "structure_from_the_learned_potentials": {"cell_angstrom": [10.5, 10.5, 29.0], "elements": "Si Si O O O Si O Si Si O O Si O O Si O O O O O O Si O O Si Si Si Si O O O Si O O O O Si O Si O O O O O Si O O O Si O O Si O Si O O Si O O O Si O Si O O O O O Si O Si O Hf O Hf O O O O O O O O O Hf Hf Hf Hf O O O O O O O Hf Hf Hf O O O O O Hf Hf O O O O Hf O Hf O O O Hf O Hf Hf O Hf O O Hf O O O O Hf Hf Hf O Hf O O O O O Hf O Hf O O O O Ge La O La O O O La Ge O O La O Ge O O O O O O Ge", "tags": "1101001110111000010010110100001001100010000000110111110001011111001110111111111111212121212221121122212222212222121221221212122121211121211112221111111111111111111111", "positions_angstrom": [[9.477, 5.124, 12.336], [5.721, 7.554, 9.301], [6.332, 1.3, 5.002], [2.935, 5.364, 12.478], [5.314, 8.679, 8.209], [4.929, 1.329, 5.856], [4.345, 1.884, 11.616], [7.893, 3.672, 10.347], [2.031, 9.709, 13.023], [9.841, 3.925, 6.729], [8.31, 5.004, 11.193], [9.29, 1.081, 11.399], [1.586, 3.265, 11.248], [1.359, 10.039, 5.249], [8.41, 9.022, 7.196], [3.289, 8.158, 5.429], [5.456, 6.79, 6.225], [8.882, 2.559, 10.955], [3.045, 9.826, 7.442], [9.927, 9.384, 6.767], [4.525, 6.6, 9.839], [8.284, 3.799, 7.191], [2.559, 1.515, 9.67], [2.689, 10.289, 11.677], [10.483, 0.13, 5.894], [8.214, 7.565, 12.79], [7.74, 1.018, 5.776], [6.879, 6.454, 6.92], [4.402, 2.863, 5.936], [0.426, 1.409, 6.764], [0.234, 0.994, 10.651], [3.821, 6.833, 6.208], [3.861, 0.31, 5.165], [9.457, 0.815, 12.996], [10.088, 10.048, 15.333], [8.003, 7.577, 6.591], [0.567, 2.962, 7.155], [3.082, 6.84, 7.686], [1.166, 2.211, 10.076], [7.867, 2.301, 6.763], [8.279, 9.181, 8.788], [9.19, 0.723, 5.023], [6.716, 6.516, 8.539], [3.444, 5.372, 5.582], [4.472, 10.071, 8.215], [1.948, 3.514, 6.581], [0.48, 9.229, 12.866], [4.472, 10.419, 9.783], [2.856, 9.693, 5.811], [9.212, 6.408, 13.282], [5.489, 4.141, 12.691], [3.453, 5.803, 8.884], [6.384, 8.428, 10.482], [9.789, 9.912, 13.744], [8.104, 3.951, 8.783], [0.556, 2.949, 8.773], [3.469, 4.04, 6.531], [8.485, 8.908, 13.692], [7.447, 10.14, 6.558], [3.261, 6.823, 16.784], [5.701, 2.687, 12.017], [2.963, 8.531, 13.583], [1.862, 4.869, 11.36], [0.402, 5.449, 11.685], [3.98, 4.497, 8.036], [5.157, 0.792, 7.389], [2.266, 5.4, 9.875], [8.158, 0.023, 10.913], [3.534, 0.799, 10.748], [7.414, 4.981, 6.495], [7.89, 9.045, 10.341], [8.657, 7.959, 11.274], [6.42, 1.257, 14.964], [4.182, 3.732, 18.16], [2.803, 2.011, 18.462], [2.23, 1.521, 16.599], [8.583, 7.691, 16.298], [8.336, 2.086, 15.279], [0.49, 6.773, 17.782], [4.651, 1.113, 18.432], [9.24, 2.722, 20.418], [9.402, 10.424, 20.433], [2.393, 9.607, 23.989], [10.127, 3.94, 15.966], [2.391, 2.923, 22.464], [4.636, 5.692, 13.454], [5.89, 8.172, 22.469], [6.782, 7.922, 15.394], [4.141, 6.769, 21.983], [0.356, 9.587, 17.985], [9.392, 9.604, 23.994], [7.64, 9.291, 22.177], [2.39, 1.547, 23.936], [9.534, 7.844, 20.264], [5.659, 3.157, 20.356], [4.143, 0.258, 23.561], [0.642, 6.763, 19.777], [0.776, 10.087, 19.852], [2.391, 6.798, 23.939], [0.641, 9.291, 22.174], [0.644, 6.77, 21.983], [1.313, 7.45, 15.3], [0.641, 4.041, 22.171], [5.891, 2.924, 22.464], [7.642, 0.257, 23.562], [2.389, 4.356, 23.99], [7.639, 6.771, 21.983], [9.939, 5.14, 19.742], [4.14, 1.52, 21.98], [7.642, 5.507, 23.562], [0.644, 1.519, 21.978], [9.391, 2.923, 22.463], [5.376, 6.07, 19.613], [5.892, 4.352, 23.993], [6.633, 0.818, 19.855], [4.141, 5.507, 23.565], [7.642, 1.519, 21.979], [4.166, 4.597, 20.0], [0.642, 5.507, 23.562], [9.392, 6.794, 23.937], [10.426, 8.266, 16.521], [4.142, 4.041, 22.176], [2.0, 8.341, 20.244], [9.391, 8.173, 22.468], [4.238, 4.788, 15.145], [4.144, 9.294, 22.172], [9.391, 1.543, 23.932], [6.17, 6.76, 16.995], [2.392, 8.174, 22.467], [4.764, 0.186, 20.278], [0.642, 0.258, 23.56], [4.763, 7.378, 14.749], [0.53, 3.482, 19.798], [7.314, 4.805, 15.211], [5.891, 9.601, 23.998], [2.504, 5.738, 19.658], [9.392, 4.354, 23.991], [0.729, 1.512, 19.027], [5.809, 4.775, 16.514], [2.783, 0.274, 19.749], [6.289, 2.442, 18.451], [5.892, 1.541, 23.931], [7.642, 4.041, 22.174], [5.888, 6.792, 23.939], [2.514, 3.08, 20.357], [3.118, 7.93, 15.311], [1.703, 5.151, 16.336], [5.457, 8.86, 20.139], [3.92, 7.688, 18.751], [8.258, 1.681, 18.279], [3.257, 9.438, 16.28], [5.995, 2.622, 16.444], [10.16, 1.542, 16.777], [8.347, 1.19, 20.051], [6.989, 4.353, 18.164], [1.352, 3.618, 18.007], [7.689, 6.283, 19.278], [6.416, 3.082, 10.598], [8.723, 3.78, 14.943], [6.561, 1.778, 13.037], [6.58, 9.86, 15.542], [9.4, 3.851, 13.323], [6.744, 7.144, 13.348], [1.907, 0.398, 14.14], [4.458, 1.149, 14.753], [3.064, 0.496, 15.445]]}, "structure_after_r2SCAN": {"cell_angstrom": [10.5, 10.5, 29.0], "elements": "Si Si O O O Si O Si Si O O Si O O Si O O O O O O Si O O Si Si Si Si O O O Si O O O O Si O Si O O O O O Si O O O Si O O Si O Si O O Si O O O Si O Si O O O O O Si O Si O Hf O Hf O O O O O O O O O Hf Hf Hf Hf O O O O O O O Hf Hf Hf O O O O O Hf Hf O O O O Hf O Hf O O O Hf O Hf Hf O Hf O O Hf O O O O Hf Hf Hf O Hf O O O O O Hf O Hf O O O O Ge La O La O O O La Ge O O La O Ge O O O O O O Ge", "tags": "1101001110111000010010110100001001100010000000110111110001011111001110111111111111212121212221121122212222212222121221221212122121211121211112221111111111111111111111", "positions_angstrom": [[9.37, 5.21, 12.302], [5.722, 7.555, 9.302], [6.332, 1.3, 5.002], [2.766, 5.431, 12.504], [5.314, 8.679, 8.209], [4.929, 1.329, 5.856], [4.301, 1.925, 11.603], [7.831, 3.737, 10.343], [1.987, 9.829, 12.995], [9.841, 3.925, 6.729], [8.187, 5.095, 11.178], [9.231, 1.165, 11.379], [1.541, 3.285, 11.256], [1.359, 10.039, 5.249], [8.41, 9.022, 7.196], [3.289, 8.158, 5.429], [5.456, 6.79, 6.225], [8.844, 2.653, 10.963], [3.045, 9.826, 7.442], [9.927, 9.384, 6.767], [4.524, 6.598, 9.837], [8.284, 3.799, 7.191], [2.535, 1.54, 9.656], [2.665, 10.32, 11.63], [10.483, 0.13, 5.894], [8.207, 7.702, 12.822], [7.74, 1.018, 5.776], [6.879, 6.454, 6.92], [4.402, 2.863, 5.936], [0.426, 1.409, 6.764], [0.179, 1.036, 10.648], [3.821, 6.833, 6.208], [3.861, 0.31, 5.165], [9.378, 0.937, 12.98], [10.074, 10.236, 15.331], [8.003, 7.577, 6.591], [0.567, 2.962, 7.155], [3.082, 6.84, 7.686], [1.143, 2.226, 10.08], [7.867, 2.301, 6.763], [8.279, 9.181, 8.788], [9.19, 0.723, 5.023], [6.716, 6.516, 8.539], [3.444, 5.372, 5.582], [4.472, 10.071, 8.215], [1.948, 3.514, 6.581], [0.43, 9.374, 12.855], [4.478, 10.453, 9.775], [2.856, 9.693, 5.811], [9.187, 6.505, 13.258], [5.343, 4.245, 12.645], [3.448, 5.803, 8.885], [6.383, 8.439, 10.478], [9.761, 10.066, 13.748], [8.104, 3.951, 8.783], [0.556, 2.949, 8.773], [3.469, 4.04, 6.531], [8.486, 9.029, 13.743], [7.447, 10.14, 6.558], [3.184, 6.96, 16.785], [5.619, 2.78, 12.012], [2.888, 8.65, 13.592], [1.765, 4.896, 11.337], [0.279, 5.454, 11.581], [3.98, 4.497, 8.036], [5.157, 0.792, 7.389], [2.252, 5.407, 9.87], [8.096, 0.112, 10.876], [3.522, 0.834, 10.722], [7.414, 4.981, 6.495], [7.869, 9.108, 10.336], [8.663, 8.087, 11.311], [6.309, 1.398, 14.994], [4.042, 3.91, 18.173], [2.648, 2.193, 18.47], [2.091, 1.651, 16.605], [8.484, 7.876, 16.352], [8.217, 2.233, 15.292], [0.411, 6.995, 17.802], [4.502, 1.313, 18.461], [9.088, 2.938, 20.436], [9.252, 10.641, 20.494], [2.252, 9.841, 24.007], [9.97, 4.126, 15.976], [2.25, 3.157, 22.482], [4.471, 5.758, 13.459], [5.75, 8.406, 22.487], [6.687, 8.06, 15.387], [4.0, 7.003, 22.001], [0.184, 9.808, 17.994], [9.252, 9.837, 24.012], [7.5, 9.525, 22.194], [2.25, 1.781, 23.954], [9.436, 8.088, 20.267], [5.536, 3.384, 20.378], [4.002, 0.492, 23.579], [0.514, 6.962, 19.8], [0.602, 10.272, 19.873], [2.251, 7.031, 23.957], [0.5, 9.524, 22.191], [0.503, 7.004, 22.0], [1.216, 7.622, 15.32], [0.5, 4.274, 22.189], [5.75, 3.158, 22.482], [7.502, 0.49, 23.58], [2.248, 4.59, 24.008], [7.499, 7.005, 22.001], [9.81, 5.343, 19.726], [3.999, 1.754, 21.998], [7.501, 5.741, 23.58], [0.503, 1.753, 21.996], [9.251, 3.157, 22.481], [5.231, 6.27, 19.62], [5.752, 4.586, 24.011], [6.46, 1.023, 19.927], [4.0, 5.741, 23.582], [7.502, 1.753, 21.997], [4.026, 4.788, 20.008], [0.501, 5.74, 23.579], [9.251, 7.028, 23.954], [10.326, 8.465, 16.537], [4.001, 4.275, 22.193], [1.862, 8.549, 20.262], [9.251, 8.407, 22.486], [4.083, 4.877, 15.148], [4.004, 9.527, 22.19], [9.251, 1.777, 23.95], [6.077, 6.915, 17.0], [2.252, 8.407, 22.484], [4.592, 0.382, 20.306], [0.501, 0.492, 23.578], [4.679, 7.465, 14.725], [0.381, 3.678, 19.812], [7.159, 4.94, 15.187], [5.75, 9.835, 24.016], [2.365, 5.934, 19.698], [9.251, 4.588, 24.009], [0.574, 1.705, 19.057], [5.667, 4.919, 16.512], [2.62, 0.466, 19.757], [6.148, 2.626, 18.482], [5.752, 1.775, 23.949], [7.501, 4.275, 22.192], [5.748, 7.026, 23.956], [2.374, 3.278, 20.37], [3.037, 8.062, 15.309], [1.564, 5.325, 16.352], [5.298, 9.067, 20.152], [3.774, 7.876, 18.766], [8.1, 1.85, 18.328], [3.163, 9.591, 16.254], [5.897, 2.785, 16.477], [10.018, 1.717, 16.819], [8.18, 1.399, 20.118], [6.831, 4.544, 18.179], [1.204, 3.781, 18.012], [7.54, 6.531, 19.154], [6.359, 3.144, 10.598], [8.587, 3.929, 14.933], [6.472, 1.919, 13.075], [6.453, 9.994, 15.562], [9.269, 3.959, 13.318], [6.734, 7.307, 13.371], [1.883, 0.566, 14.062], [4.352, 1.365, 14.818], [2.951, 0.656, 15.439]]}, "run_times": ["melt and quench of 2 cells with the learned potential PET-MAD, 64 runs (166 atoms): 2,904 to 7,029 s each on 4 vCPUs (AMD EPYC, Intel Xeon).", "r²SCAN relaxation, 128 runs (166 atoms): 100 to 1,535 s each on 16 vCPUs (AMD EPYC, Intel Xeon).", "HSE06 single point, 4 runs (166 atoms): 404 to 807 s each on 16 vCPUs (AMD EPYC, Intel Xeon)."]}